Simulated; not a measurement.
{"formula": "LaHfIn6", "space_group": "P4/mmm", "property": "optical response and colour of a metal", "method": {"name": "r²SCAN", "program": "dft", "known_error": "In our tests on 21 metals, its reflectance near 633 nm missed the measured one by 4 percentage points in the median, but by 19 to 28 in copper, TiN and AuAl₂, and in an earlier test by 38 in VN."}, "notes": ["The spectrum is that of independent particles, without local fields or spin–orbit coupling. The free electrons' damping isn't calculated, but taken as 0.1 eV. The transitions between bands are smeared by 0.1 eV, and their lifetimes, which would smooth peaks and dips, are left out.", "A reflectance is a flat surface's at normal incidence, and the colour is that of its mirror reflection in daylight. They and ε are means over polarisations. The film is free-standing and has that mean ε, and the sunlight is AM1.5G. The sphere is far smaller than the wavelength, and a value for a range is a mean over photon energy.", "r²SCAN misplaces the f levels of La, so the transitions from or to them are unreliable.", "The lowest plasmon is taken as the first energy at which ε₁ rises through zero with an ε₂ under 2, or under 5 if that zero is sharp. The strongest peak of energy loss can lie far higher. Over 8 eV ε₁ often grazes zero, so the plasmon can be many eV wide, and another zero could have counted. Its energy hasn't been tested against measurement."], "values": {"unscreened_plasma_energy_of_free_electrons_eV": 5.04, "least_unscreened_plasma_energy_over_polarisations_eV": 4.9, "polarisation_of_plasmon_and_onset": "none, as they are those of the mean ε", "lowest_plasmon_eV": 12.17, "interband_onset_eV": null, "reflectance_percent": {"450 nm": 63, "550 nm": 66, "633 nm": 66, "650 nm": 66}, "permittivity_at_633_nm": {"ε1": -10, "ε2": 27}, "interband_ε2": {"0.5 eV": 108, "0.75 eV": 55, "1 eV": 30, "1.25 eV": 25, "1.5 eV": 33, "2 eV": 26, "3 eV": 12, "5 eV": 8.7}, "plasmonic_quality_−ε1/ε2_at_633_nm": 0.38, "colour_CIELAB": {"L*": 85, "a*": -1, "b*": 3, "C*": 3}, "sunlight_absorbed_by_an_opaque_piece_percent": 31, "daylight_through_a_10_nm_film_percent": 18, "width_of_hyperbolic_range_eV": 0.0, "absorption_of_a_small_sphere_in_water_um2_per_um3": {"400 to 700 nm": 14, "700 to 1350 nm": 4.2}, "mean_interband_ε2_from_800_to_2500_nm": 44}, "structure": {"cell": {"a": 4.639, "c": 9.116}, "sites": [["La", "1a", 0, 0, 0], ["Hf", "1b", 0, 0, 0.5], ["In", "1c", 0.5, 0.5, 0], ["In", "1d", 0.5, 0.5, 0.5], ["In", "4i", 0, 0.5, 0.2662]], "relaxed_in": "r²SCAN", "starting_structure": "a calculated one from the Alexandria database"}, "ground_state": {"method": "r²SCAN", "program": "dft", "energy_above_hull_meV_per_atom": 41, "magnetic_order": "none"}, "notes_on_the_results": {"notes": ["The free electrons' plasma energy is 5.04 eV (5.1 across c and 4.9 along c). With the transitions between bands, the lowest plasmon lies at 12.17 eV, where the mean ε₁ rises through zero and ε₂, with the free electrons' part, is 0.20.", "Up to 8 eV, the mean ε₂ of the transitions between bands has a local peak of 34 at 1.6 eV. It is already over 1 at 0.3 eV, the lowest energy that is looked at, so no onset is given. A clear window, in which it stays under 1 just above the plasmon, is looked for only where the plasmon lies under 5 eV.", "At 633 nm, depending on the polarisation, it reflects 65% across c and 70% along c, a contrast of 5 points.", "The absorption of a small sphere of it in water has no strong, clear peak between 0.5 and 5 eV, but rises to 59 μm² per μm³ by 5 eV. The sphere's plasmon needs ε₁ near −3.5 and a small ε₂."]}, "run_times": {"this_property": ["r²SCAN single point with independent-particle optics (8 atoms, 294 k-points, 147-point k-mesh for the optics, 131 bands, k·p interpolation between the k-points): 66 s on 4 vCPUs (AMD EPYC)."]}}